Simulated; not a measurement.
{"material": "amorphous Si₄₄N₃₂C₂₄ at 2.489 g/cm³", "nominal_atomic_percent": {"C": 24.0, "N": 32.0, "Si": 44.0}, "how_its_cells_were_made": "Learned potentials (NEPs) cooled 6 melts of about 100 atoms (starting temperature 3600 to 4300 K) at 8 to 9.4 K/ps, at the stated density. Of several coolings of each, the amorphous one of lowest energy was annealed by the learned potential PET-MAD. The amorphous ones were 3 from NEP89 and 3 from the NEP fitted to PBEsol. VASP, in r²SCAN+rVV10 without spin, then relaxed each glass's atoms at 0 K. Springs hindered gas molecules from forming while it was hot. The density is an input. So fast a quench leaves far more dangling bonds than a real film has, and the composition may really crystallise or unmix.", "cell": "Number 2 of 6. One cell's values scatter about the glass's.", "atoms_in_the_cell": {"C": 24, "N": 32, "Si": 44}, "structure": {"method": "A learned potential's quench, last relaxed in r²SCAN+rVV10 by our DFT code.", "cubic_cell_side_angstrom": 10.958, "positions_angstrom": {"C": [[5.36, 5.88, 5.76], [6.08, 6.44, 4.83], [4.14, 4.39, 0.34], [10.22, 4.59, 1.23], [8.04, 10.26, 0.2], [9.18, 0.05, 0.51], [2.93, 9.85, 7.41], [9.01, 4.48, 1.4], [8.49, 8.0, 8.78], [6.59, 9.25, 8.17], [9.34, 1.6, 6.38], [2.08, 8.54, 4.49], [3.9, 5.75, 0.01], [10.44, 3.84, 6.77], [6.96, 7.97, 8.69], [9.19, 6.52, 5.99], [4.46, 2.16, 3.7], [4.61, 5.21, 6.62], [4.81, 6.87, 10.95], [7.45, 3.73, 7.19], [0.4, 7.9, 7.64], [10.35, 2.48, 7.01], [3.96, 10.39, 8.14], [10.59, 6.15, 5.21]], "N": [[0.43, 1.59, 1.63], [3.53, 6.13, 3.17], [1.7, 3.97, 2.46], [9.71, 0.2, 3.69], [6.24, 2.51, 1.64], [0.79, 6.65, 2.57], [8.59, 6.51, 3.13], [6.12, 1.11, 7.05], [6.19, 5.41, 2.18], [7.53, 1.95, 4.46], [2.47, 0.15, 10.91], [2.79, 8.43, 1.44], [0.49, 0.0, 7.63], [4.99, 9.88, 0.3], [6.33, 4.91, 9.3], [6.28, 10.83, 2.8], [9.03, 5.13, 8.86], [10.21, 8.57, 3.81], [5.04, 9.79, 5.38], [7.56, 8.84, 4.37], [1.15, 8.95, 9.96], [9.35, 9.59, 6.26], [5.14, 1.4, 9.86], [0.1, 1.73, 9.81], [2.06, 4.38, 5.05], [7.95, 2.42, 10.11], [5.32, 8.23, 2.68], [4.33, 3.52, 3.25], [0.62, 9.91, 1.89], [10.65, 2.91, 4.1], [7.84, 6.55, 0.09], [8.98, 0.14, 8.71]], "Si": [[0.72, 1.67, 8.13], [7.81, 5.81, 1.7], [4.49, 8.36, 1.01], [1.26, 9.5, 8.21], [2.93, 4.5, 3.55], [7.79, 3.92, 9.13], [5.25, 6.53, 3.14], [5.75, 4.23, 7.78], [6.22, 1.59, 3.23], [6.34, 6.53, 10.02], [0.56, 7.31, 9.52], [9.17, 6.61, 9.84], [3.24, 9.9, 5.38], [2.38, 7.43, 2.87], [5.0, 2.03, 8.17], [1.38, 1.62, 0.1], [5.54, 10.36, 7.08], [8.02, 9.8, 9.22], [8.95, 4.9, 7.08], [0.25, 4.29, 5.2], [9.52, 8.04, 7.15], [6.41, 10.57, 1.05], [2.03, 5.71, 10.5], [9.39, 1.21, 10.02], [0.95, 5.21, 1.51], [9.76, 0.0, 7.19], [10.29, 6.86, 3.53], [0.72, 9.29, 3.48], [2.73, 3.48, 10.41], [2.96, 1.2, 4.11], [7.43, 2.08, 6.29], [1.03, 2.46, 3.02], [1.76, 9.57, 0.55], [4.1, 10.92, 10.1], [2.71, 4.95, 6.61], [1.18, 7.0, 6.14], [5.99, 9.43, 3.86], [2.76, 2.91, 8.07], [5.28, 3.96, 1.75], [6.5, 1.74, 0.04], [9.34, 1.77, 4.5], [9.09, 9.63, 4.52], [10.32, 0.22, 1.94], [7.81, 7.07, 4.63]]}}, "density": {"method": "It's an input.", "g_per_cm3": 2.49}, "pressure": {"method": "The static pressure at that density, in r²SCAN+rVV10 by our DFT code.", "known_error": "It was within 1.5 GPa of VASP's in 19 films. It depends on the quench, and isn't a prediction of a deposited film's stress.", "caution": "Some of these results are doubtful; see the notes after them.", "gpa": -10.3, "notes_on_the_results": {"caution": ["At this density the quenched network is strongly stretched, so the values below aren't those of a film that is free of stress."]}}, "thermal_conductivity": {"method": "Calculated by the harmonic theory of Allen and Feldman, in r²SCAN+rVV10 without spin, by our plane-wave PAW DFT code. That relaxed the cell's atoms again at its volume, to 0.003 eV/Å, and found its force constants by perturbation theory, at 500 eV and the k-point (¼, ¼, ¼). They were interpolated to 4×4×4 wavevectors, with the long-ranged forces of the Born charges. A mode's diffusivity sums its couplings to the others by the heat flux, and we gave that sum's delta function a Gaussian's standard deviation of 1.7 meV, which is four spacings of the lower half of the modes. The modes have Bose–Einstein statistics, and the structure is frozen at every temperature. Anharmonicity, the long free paths of sound waves, any electrons' heat and a film's interfaces are left out.", "known_error": "It failed its check, and can read far too low. For 17 films of silicon nitride, silicon and carbon at room temperature, it gave a median 0.7 of the measured value, and 0.4 to 1.0 for eight in ten. It told them apart no better than one constant does. Hydrogenated silicon came out at a third of the measured value, and a bulk diamond-like carbon at under a tenth. Three carbon films read 0.8 to 1.5 at room temperature, and 0.4 to 0.9 at 100 K.", "cautions": ["Some of these results are doubtful; see the notes after them."], "at_300_k_w_per_m_k": 1.19, "along_x_y_and_z_at_300_k_w_per_m_k": [1.29, 1.2, 1.08], "by_temperature_w_per_m_k": {"100 K": 0.486, "150 K": 0.755, "200 K": 0.951, "250 K": 1.09, "300 K": 1.19, "400 K": 1.31, "500 K": 1.38, "600 K": 1.42}, "notes_on_the_results": {"cautions": ["In this cell, halving or doubling the Gaussian changes the value at 300 K by 12%.", "In this cell, halving or doubling the Gaussian changes the value at 100 K by 25%."]}}, "dielectric_response": {"method": "Perturbation theory in r²SCAN+rVV10 by our DFT code, on a shifted 2×2×2 mesh, with the ions' part from the harmonic modes at Γ. One soft mode can dominate that part in a cell.", "known_error": "These weren't checked against measurements, and defect levels in a quenched cell's gap can inflate them. In 16 cells the electronic constant was a median 7% above that of a method in VASP, and the static one 11%.", "electronic_dielectric_constant": 6.49, "static_dielectric_constant": 10.6, "mean_born_charges_e": {"C": -1.39, "N": -2.79, "Si": 2.79}}, "run_times": ["r²SCAN+rVV10 relaxation, perturbation theory with a field and Allen–Feldman sums in our DFT code (100 atoms): 662 s on 16 vCPUs (AMD EPYC)."]}